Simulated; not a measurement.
{"material": "YIrSi", "space_group": "Pnma (62)", "method": "Plane-wave PAW DFT in our DFT code, on a perfect, fully ordered crystal, which may really be disordered, or stable only at another pressure or temperature. The main method, r²SCAN, relaxed it at 0 K within its space group, and searched its primitive cell for a lower electronic or magnetic state. Its Fermi surface is in r²SCAN, PBEsol, LAK (the meta-GGA of Lebeda, Aschebrock and Kümmel), HSE06 and r²SCAN with spin–orbit coupling, all from that structure and any moments, with no further search. Spin–orbit coupling is left out unless it's named. The interpolated bands were cut into sheets at a row of energies, for a thermal mean at 295 K, and Chambers's formula was summed over the electrons' semiclassical orbits on them, without magnetic breakdown. Except in any section on phonons, the scattering isn't calculated. Every state is assumed to have either the same mean free path λ or the same relaxation time, whose size then cancels from the weak-field Hall coefficient.", "definitions": "The Hall tensor R is that of E = (R B) × J, and is negative for electrons. Its mean is a third of its trace. The Hall density is 1/|eR|, from that mean, and counts the carriers only for a single round pocket. ρλ is the resistivity times an equal path, and its mean is that of the mean conductivity. The Hall mobility is the size of the mean R over the mean resistivity, so in an anisotropic metal it mixes directions. It's left out where the anisotropy is extreme, or puts it above the mobility for every choice of axes. The ballistic conductance is per area of the named plane. x lies along a, y in the plane of a and b, and z at right angles to both.", "tests": "Our tests, as shares of a Hall tensor's largest component (or of 0.5e-10 m³/C, if that is more), for assumed scattering: in the main method, finer meshes and sheets moved about 4,000 metals' tensors at 0 K by a median 0.3%, about one in 100 by over 10%, and the worst by 56%. Our own sum over the triangles stands in for the orbits where the usual sheets failed, where ρλ differs over tenfold between directions, or where the tensors at 0 and 295 K lie very far apart. In PBEsol, VASP with BoltzTraP2 repeated 131 cells of up to 8 atoms within a median 2.5% for equal paths and 5% for equal times, though a tenth were over about 20% off, and the worst 73%. The finer settings moved the mean transverse magnetoresistance at 100 T nm by a median 0.3% of itself and up to 20%, where it's over 0.001%. HSE06's k-mesh is twice as coarse as the others', and neither it nor the phonons' meshes were tested.", "lab_check": "Our Hall coefficients missed their lab check, which was fixed beforehand for equal paths. In 15 nonmagnetic compounds at room temperature, two of them silicides and none an aluminide, the main method's differed from the measured ones by a median 59%, with one sign wrong, and 5 of 14 elements' signs were wrong too. For equal times the compounds' differed by 57%, with no sign wrong. With the phonons' own scattering they differed by 39%, with no sign wrong, in the 14 that gave a value. Most of the measurements are of films or were read off figures, and three doubtful ones were left out. Other studies of three of our worst misses, which we looked for only afterwards, differ from those used by up to tenfold and lie nearer to ours, so these figures may overstate our errors up to twofold.", "series": ["Crystals in Pnma with 4 Ir, 4 Si and 4 X in the primitive cell: Hall coefficients", "Crystals in Pnma with 4 Si, 4 Y and 4 X in the primitive cell: Hall coefficients", "Crystals in Pnma with 4 Ir, 4 Y and 4 X in the primitive cell: Hall coefficients"], "doubts": ["Some of these results are doubtful; see the notes after them."], "with_the_phonons'_scattering": "Its phonons weren't calculated, so its stability is unchecked too.", "Hall_coefficient_at_295_K_for_assumed_scattering_1e-10_m3_C": {"r²SCAN": {"equal_mean_free_paths": {"field along a": 2.89, "field along b": 1.13, "field along c": -7.17, "mean": -1.05}, "equal_relaxation_times": {"field along a": 2.89, "field along b": 1.64, "field along c": -3.17, "mean": 0.452}}, "PBEsol": {"equal_mean_free_paths": {"field along a": 2.42, "field along b": 1.2, "field along c": -5.47, "mean": -0.619}, "equal_relaxation_times": {"field along a": 1.8, "field along b": 0.842, "field along c": -2.57, "mean": 0.025}}, "LAK": {"equal_mean_free_paths": {"field along a": 2.91, "field along b": 0.903, "field along c": -8.05, "mean": -1.41}, "equal_relaxation_times": {"field along a": 3.1, "field along b": 1.63, "field along c": -3.53, "mean": 0.398}}, "HSE06": {"equal_mean_free_paths": {"field along a": 2.71, "field along b": -0.316, "field along c": -13.3, "mean": -3.63}, "equal_relaxation_times": {"field along a": 4.49, "field along b": 4.72, "field along c": -5.08, "mean": 1.38}}, "r²SCAN with spin–orbit coupling": {"equal_mean_free_paths": {"field along a": 3.07, "field along b": 2.24, "field along c": -8.26, "mean": -0.985}, "equal_relaxation_times": {"field along a": 3.55, "field along b": 1.94, "field along c": -2.92, "mean": 0.855}}}, "its_mean_for_equal_paths": {"sign": "All 5 methods with a value have it negative, though they share that assumption.", "range_across_methods_1e-10_m3_C": 3.01, "as_percent_of_their_mean_size": 200.0, "equal_times_give_the_opposite_sign_in": ["r²SCAN", "LAK", "HSE06", "r²SCAN with spin–orbit coupling"]}, "from_that_mean": {"PBEsol": {"sign": "as of electrons", "Hall_density_1e22_per_cm3": 10.1, "Hall_density_per_atom": 1.81, "Hall_mobility_for_each_nm_of_path_cm2_V_s": 0.236}}, "by_band_in_r²SCAN_for_equal_paths": {"about": "The bands near the Fermi level, upwards in energy, but for those with next to no part. Two that a screw axis sticks together on a face of the zone count as one.", "bands": [{"percent_of_the_conductivity": 44.8, "part_of_the_mean_Hall_coefficient_1e-10_m3_C": 4.94}, {"percent_of_the_conductivity": 55.2, "part_of_the_mean_Hall_coefficient_1e-10_m3_C": -5.99}]}, "magnetoresistance": {"about": "The rise of the resistivity in a field, in % and to no finer than 0.001, for equal paths. It depends only on the field times the path. A mean is over fields and currents along x, y and z. These values have no lab check.", "transverse_mean": {"r²SCAN": {"100 T nm": 0.44, "1000 T nm": 24.0}, "PBEsol": {"100 T nm": 0.47, "1000 T nm": 24.0}, "LAK": {"100 T nm": 0.45, "1000 T nm": 25.0}, "HSE06": {"100 T nm": 0.62, "1000 T nm": 34.0}, "r²SCAN with spin–orbit coupling": {"100 T nm": 0.89, "1000 T nm": 32.0}}, "longitudinal_mean": {"r²SCAN": {"100 T nm": 0.22, "1000 T nm": 10.0}, "PBEsol": {"100 T nm": 0.25, "1000 T nm": 11.0}, "LAK": {"100 T nm": 0.22, "1000 T nm": 9.6}, "HSE06": {"100 T nm": 0.24, "1000 T nm": 8.5}, "r²SCAN with spin–orbit coupling": {"100 T nm": 0.22, "1000 T nm": 7.9}}, "in_r²SCAN_at_100_T_nm": {"field along x": {"current along x": 0.28, "current along y": 0.39, "current along z": 0.69}, "field along y": {"current along x": 0.35, "current along y": 0.12, "current along z": 0.29}, "field along z": {"current along x": 0.63, "current along y": 0.29, "current along z": 0.27}}}, "Fermi_surface": {"r²SCAN": {"rho_lambda_1e-16_ohm_m2": {"along a": 38.6, "along b": 21.1, "along c": 30.7, "mean": 28.3}, "mean_speed_1e5_m_s": 4.0, "ballistic_conductance_1e15_S_m2": {"(001)": 0.234, "(100)": 0.218, "(010)": 0.303, "(110)": 0.288, "(101)": 0.229, "(011)": 0.31, "(111)": 0.289}}, "PBEsol": {"rho_lambda_1e-16_ohm_m2": {"along a": 33.4, "along b": 20.0, "along c": 29.2, "mean": 26.3}, "mean_speed_1e5_m_s": 3.87, "ballistic_conductance_1e15_S_m2": {"(001)": 0.25, "(100)": 0.246, "(010)": 0.323, "(110)": 0.309, "(101)": 0.248, "(011)": 0.33, "(111)": 0.309}}, "LAK": {"rho_lambda_1e-16_ohm_m2": {"along a": 41.0, "along b": 22.0, "along c": 31.3, "mean": 29.5}, "mean_speed_1e5_m_s": 3.95, "ballistic_conductance_1e15_S_m2": {"(001)": 0.228, "(100)": 0.207, "(010)": 0.291, "(110)": 0.276, "(101)": 0.22, "(011)": 0.298, "(111)": 0.278}}, "HSE06": {"rho_lambda_1e-16_ohm_m2": {"along a": 61.1, "along b": 26.9, "along c": 39.2, "mean": 37.9}, "mean_speed_1e5_m_s": 3.85, "ballistic_conductance_1e15_S_m2": {"(001)": 0.18, "(100)": 0.148, "(010)": 0.236, "(110)": 0.218, "(101)": 0.166, "(011)": 0.238, "(111)": 0.219}}, "r²SCAN with spin–orbit coupling": {"rho_lambda_1e-16_ohm_m2": {"along a": 41.2, "along b": 22.5, "along c": 33.1, "mean": 30.3}, "mean_speed_1e5_m_s": 3.77, "ballistic_conductance_1e15_S_m2": {"(001)": 0.219, "(100)": 0.203, "(010)": 0.284, "(110)": 0.27, "(101)": 0.214, "(011)": 0.289, "(111)": 0.27}}}, "at_0_K": {"Hall_coefficient_1e-10_m3_C": {"r²SCAN": {"equal_mean_free_paths": {"field along a": 2.95, "field along b": 1.19, "field along c": -7.21, "mean": -1.02}, "equal_relaxation_times": {"field along a": 3.02, "field along b": 1.64, "field along c": -3.2, "mean": 0.489}}}, "largest_change_of_a_component_with_finer_meshes_and_sheets_in_r²SCAN": {"equal_mean_free_paths": {"1e-10_m3_C": 0.003, "percent_of_the_largest_component": 0.0}, "equal_relaxation_times": {"1e-10_m3_C": 0.019, "percent_of_the_largest_component": 0.6}}}, "copper_calculated_likewise": {"Hall_coefficient_at_295_K_1e-10_m3_C": {"with_the_phonons'_scattering": {"r²SCAN": -0.399, "PBEsol": -0.389, "RPBE": -0.477}, "equal_mean_free_paths": {"r²SCAN": -0.357, "PBEsol": -0.358, "LAK": -0.35, "HSE06": -0.375}, "equal_relaxation_times": {"r²SCAN": -0.452, "PBEsol": -0.453, "LAK": -0.444, "HSE06": -0.472}}, "transverse_magnetoresistance_at_100_T_nm_percent": {"r²SCAN": 0.027, "PBEsol": 0.027, "LAK": 0.027, "HSE06": 0.028}}, "structure_in_r²SCAN": {"conventional_cell": {"lengths_A": [6.8546, 4.221, 7.4274], "angles_deg": [90.0, 90.0, 90.0]}, "primitive_vectors_A": [[6.8546, 0.0, 0.0], [0.0, 4.221, 0.0], [0.0, 0.0, 7.4274]], "fractional_sites": [["Y", 0.0013, 0.25, 0.1875], ["Y", 0.4987, 0.75, 0.6875], ["Y", 0.9987, 0.75, 0.8125], ["Y", 0.5013, 0.25, 0.3125], ["Ir", 0.1559, 0.25, 0.5664], ["Ir", 0.3441, 0.75, 0.0664], ["Ir", 0.8441, 0.75, 0.4336], ["Ir", 0.6559, 0.25, 0.9336], ["Si", 0.3002, 0.25, 0.8913], ["Si", 0.1998, 0.75, 0.3913], ["Si", 0.6998, 0.75, 0.1087], ["Si", 0.8002, 0.25, 0.6087]]}, "notes_on_the_results": {"doubts": ["The mean Hall coefficient's sign depends on the scattering: r²SCAN's for equal paths is the opposite of that for equal times, and so may be wrong.", "In r²SCAN its bands' parts of the mean Hall coefficient for equal paths nearly cancel, so unequal scattering could change even its sign."]}, "run_times": ["r²SCAN relaxation of the crystal, with a search for lower electronic states, in our DFT code (12 atoms): 541 s on 32 vCPUs (Intel Xeon).", "r²SCAN Fermi sheets at 295 K, with their orbits in a magnetic field, in our DFT code (12 atoms): 41 s on 16 vCPUs (AMD EPYC).", "r²SCAN Fermi sheets at 0 K, with their orbits in a magnetic field, in our DFT code, 2 runs (12 atoms): 29 to 149 s each on 16 vCPUs (AMD EPYC, AMD EPYC 9755).", "PBEsol Fermi sheets at 295 K, with their orbits in a magnetic field, in our DFT code (12 atoms): 56 s on 16 vCPUs (Intel Xeon).", "LAK Fermi sheets at 295 K, with their orbits in a magnetic field, in our DFT code (12 atoms): 117 s on 16 vCPUs (Intel Xeon).", "HSE06 Fermi sheets at 295 K, with their orbits in a magnetic field, in our DFT code (12 atoms): 108 s on 16 vCPUs (Intel Xeon).", "r²SCAN with spin–orbit coupling Fermi sheets at 295 K, with their orbits in a magnetic field, in our DFT code (12 atoms): 219 s on 16 vCPUs (Intel Xeon)."]}